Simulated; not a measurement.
{"material": "amorphous La₄₃Al₃₇Hf₂₀ oxide", "nominal_atomic_percent": {"Al": 14.23, "Hf": 7.69, "La": 16.54, "O": 61.54}, "how_its_cells_were_made": "The learned potential PET-MAD-S 1.6 cooled 6 melts of about 98 atoms (starting temperature 3600 to 4400 K) at 79 to 97 K/ps, with its pressure corrected to DFT's, to 45% of their starting temperature, and then to 300 K in a few ps. VASP, in r²SCAN+rVV10 without spin, then relaxed each glass's atoms and volume at 0 K. Springs kept the hot anions from pairing. So fast a quench leaves more disorder than a real glass has, and the composition may really crystallise or unmix.", "cell": "Number 2 of 6. One cell's values scatter about the glass's.", "atoms_in_the_cell": {"Al": 14, "Hf": 7, "La": 16, "O": 59}, "structure": {"method": "A learned potential's quench, last relaxed in r²SCAN+rVV10 by our DFT code.", "cubic_cell_side_angstrom": 11.1, "positions_angstrom": {"Al": [[6.23, 6.08, 6.82], [1.72, 6.91, 0.05], [0.31, 6.22, 2.7], [6.37, 1.58, 4.27], [7.25, 10.83, 6.48], [4.97, 6.17, 4.22], [2.69, 7.78, 2.99], [10.26, 2.61, 6.23], [6.04, 7.17, 1.6], [1.24, 8.96, 8.47], [1.15, 10.24, 3.48], [3.43, 1.13, 3.52], [7.66, 2.43, 7.49], [2.85, 0.38, 8.98]], "Hf": [[9.87, 10.51, 7.86], [0.42, 7.79, 5.87], [3.59, 1.67, 0.2], [1.48, 0.25, 6.24], [6.55, 0.52, 9.43], [9.16, 3.18, 10.73], [6.97, 2.64, 1.6]], "La": [[1.29, 3.62, 9.44], [8.56, 4.38, 4.09], [6.19, 4.5, 9.78], [7.37, 10.02, 1.61], [3.22, 6.43, 7.98], [11.07, 10.46, 0.26], [4.17, 2.65, 6.93], [3.76, 9.38, 0.27], [9.73, 5.44, 7.85], [1.61, 4.32, 5.32], [6.44, 8.25, 9.02], [0.32, 2.54, 2.26], [3.44, 4.44, 2.15], [4.43, 9.54, 5.87], [8.02, 8.1, 4.75], [9.04, 6.79, 0.8]], "O": [[4.72, 1.3, 4.69], [6.97, 0.9, 2.75], [9.7, 5.99, 2.94], [2.04, 9.26, 2.34], [1.2, 7.19, 3.94], [9.41, 9.08, 1.18], [3.03, 2.13, 9.17], [1.19, 4.75, 2.82], [11.04, 3.6, 7.42], [0.24, 0.25, 2.51], [10.58, 0.9, 6.57], [3.3, 0.14, 7.26], [6.66, 9.96, 10.55], [6.57, 9.96, 5.02], [2.22, 5.67, 10.04], [2.25, 0.08, 10.68], [2.22, 3.01, 0.6], [4.01, 7.7, 4.18], [2.22, 8.57, 7.03], [5.31, 8.76, 1.72], [1.9, 2.08, 6.03], [2.69, 4.24, 7.52], [3.89, 0.64, 1.87], [1.08, 10.75, 8.35], [10.79, 8.58, 7.72], [9.74, 6.88, 5.69], [7.59, 4.32, 0.47], [10.15, 4.87, 10.22], [3.81, 4.93, 4.63], [8.25, 3.48, 8.93], [7.51, 7.63, 2.51], [7.51, 1.57, 10.99], [7.11, 1.44, 5.87], [6.56, 3.24, 3.55], [10.58, 3.17, 4.59], [8.2, 0.78, 8.01], [5.27, 4.87, 7.6], [6.58, 6.06, 5.08], [10.74, 2.01, 10.91], [4.3, 7.96, 9.58], [6.07, 10.39, 7.75], [5.29, 7.57, 6.89], [5.12, 3.05, 0.6], [6.05, 2.3, 8.37], [2.51, 10.96, 4.42], [2.92, 6.94, 1.42], [1.0, 6.17, 6.83], [2.53, 2.59, 3.36], [0.41, 9.74, 5.04], [0.3, 6.82, 1.05], [9.01, 2.97, 1.92], [7.53, 6.28, 7.98], [5.36, 5.86, 2.52], [8.64, 3.45, 6.38], [9.53, 10.26, 9.71], [8.56, 9.64, 6.63], [4.57, 0.31, 9.91], [6.65, 6.82, 11.05], [1.49, 8.4, 10.13]]}}, "density": {"method": "The volume that VASP's r²SCAN+rVV10 gave after the learned potential's quench.", "known_error": "It was 4% from the measured density (root mean square) in 45 oxide glasses and dense films.", "g_per_cm3": 5.82}, "thermal_conductivity": {"method": "Calculated by the harmonic theory of Allen and Feldman, in r²SCAN+rVV10 without spin, by our plane-wave PAW DFT code. That relaxed the cell's atoms again at its volume, to 0.003 eV/Å, and found its force constants by perturbation theory, at 500 eV and Γ. They were interpolated to 4×4×4 wavevectors, with the long-ranged forces of the Born charges. A mode's diffusivity sums its couplings to the others by the heat flux, and we gave that sum's delta function a Gaussian's standard deviation of 1.1 meV, which is four spacings of the lower half of the modes. The modes have Bose–Einstein statistics, and the structure is frozen at every temperature. Anharmonicity, the long free paths of sound waves, any electrons' heat and a film's interfaces are left out.", "known_error": "It usually reads low, and it failed its check on films. For about 55 bulk oxide glasses at room temperature, it gave a median 0.8 of the measured value, and 0.65 to 1.1 for eight in ten. About a quarter of those were measured as diffusivities, which we multiplied by our own heat capacities. For 19 oxide and nitride films the median was 0.8 too, but that range was 0.5 to 1.6, and it predicted the changes between one laboratory's films no better than assuming none. In–Zn and In–Ga–Zn oxides read 0.45 to 0.75, and no oxide of Hf or Zr could be checked. Other temperatures are nearly unchecked, and the cold values can be much lower still, as Si₃N₄'s was at 100 K.", "at_300_k_w_per_m_k": 0.726, "along_x_y_and_z_at_300_k_w_per_m_k": [0.73, 0.692, 0.756], "by_temperature_w_per_m_k": {"100 K": 0.368, "150 K": 0.506, "200 K": 0.605, "250 K": 0.676, "300 K": 0.726, "400 K": 0.789, "500 K": 0.824, "600 K": 0.845}}, "dielectric_response": {"method": "Perturbation theory in r²SCAN+rVV10 by our DFT code, on a shifted 2×2×2 mesh, with the ions' part from the harmonic modes at Γ. One soft mode can dominate that part in a cell.", "known_error": "These weren't themselves checked against measurements. In 356 oxide cells both constants were a median 2% above those of a method in VASP, whose static constant erred by about 25% against measured oxides. That one was 1.6 to 1.8 times too high for five of nine films with much La or Zr, and only 0.4 to 0.6 of the four highest measured constants, those of Nb₂O₅, SrTa₂O₆, LaLuO₃ and a bismuth borate.", "electronic_dielectric_constant": 3.69, "static_dielectric_constant": 18.2, "mean_born_charges_e": {"Al": 2.72, "Hf": 4.55, "La": 4.04, "O": -2.28}}, "run_times": ["r²SCAN+rVV10 relaxation, perturbation theory with a field and Allen–Feldman sums in our DFT code (96 atoms): 525 s on 16 vCPUs (AMD EPYC)."]}